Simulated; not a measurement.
{"formula": "Mg2Fe3Sn", "space_group": "R-3m", "property": "electric field gradients and quadrupole couplings", "method": {"name": "r²SCAN", "program": "dft", "known_error": "In our tests on 74 crystals, none a known magnet or with a U, 83 quadrupole couplings lay typically 10% from the measured ones, but small ones can be far off, and in four salts with nearly degenerate d orbitals Fe's Mössbauer splittings were mostly 1.6 to 3 times too large."}, "notes": ["The gradients are for atoms at rest. Vzz is the tensor's principal value of largest size. A coupling is the size of eQVzz/h, for the isotope's tabulated quadrupole moment Q (Stone, IAEA, INDC(NDS)-0833, 2021).", "Spin–orbit coupling is left out, which can move the gradients at and beside Sn. In our tests it moved some heavy elements' by next to nothing, and Bi's in Bi₂Se₃ by over half.", "The gradients are those of the magnetic state, whose order, uneven filling of the orbitals or slight distortion can give a site a gradient or an asymmetry that the structure's symmetry forbids. Where it makes a site's atoms differ, the largest is given. An NQR line leaves out the hyperfine field of that order, which would split it.", "The remaining notes are on the crystal's structure and ground state.", "r²SCAN puts the magnetic metals Cr, Fe and Co too low in energy beside many of their compounds, so one that has been made can seem unstable, most of all where that element is among its competing phases.", "r²SCAN can give a metal moments that are too large, or that the real one lacks, and can choose the wrong order."], "caution": "Some of these results are doubtful; see the notes after them.", "values": {"sites": {"Mg": {"Vzz_1e21_V_per_m2": -0.52, "asymmetry": 0.0, "Vzz_axis": "along c (towards a neighbouring Mg)", "isotope": "25Mg", "quadrupole_coupling_size_MHz": 2.48, "highest_NQR_line_MHz": 0.744}, "Fe": {"Vzz_1e21_V_per_m2": -8.23, "asymmetry": 0.19}, "Sn": {"Vzz_1e21_V_per_m2": -17.4, "asymmetry": 0.0}}}, "structure": {"cell": {"a": 5.153, "c": 12.914}, "sites": [["Mg", "6c", 0, 0, 0.381], ["Fe", "9d", 0.5, 0, 0.5], ["Sn", "3a", 0, 0, 0]], "relaxed_in": "r²SCAN", "starting_structure": "a guess, made by putting other elements into a structure that a learned potential had relaxed, and scaling its cell"}, "ground_state": {"method": "r²SCAN", "program": "dft", "energy_above_hull_meV_per_atom": 230, "magnetic_order": "antiferromagnetic"}, "notes_on_the_results": {"notes": ["At Fe and Sn, a coarser mesh of k-points may change the gradient by up to a quarter, or by 0.04 × 10²¹ V/m² where it is small."]}, "run_times": {"this_property": ["r²SCAN single point with electric field gradients, 2 runs (12 atoms, spin-polarised): 16 s (500 k-points) and 30 s (1,323 k-points) on 16 vCPUs (AMD EPYC)."]}}